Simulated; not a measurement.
{"formula": "Sn3GeSe4", "space_group": "P2/c", "property": "orbital make-up of the electronic states", "method": {"name": "r²SCAN+rVV10, with Löwdin's projections of the states", "program": "our DFT code", "known_error": "In our tests on 61 crystals, our DFT code and VASP agreed within 0.05 eV on a centre and 1 point on a share nine times in ten, but another choice of orbitals often changes a share by 10 to 60% of itself, and typically moves a centre by 0.1 eV, or by 0.3 for an early metal's d and 0.7 for a metal's p."}, "notes": ["Our DFT code projects the states on free atoms' orbitals, made orthogonal by Löwdin's method, and our own script averages over energy, so counts and shares are approximate.", "A shell's centre is the mean energy of the middle 80% of its filled states, over all its element's atoms, and its marks are the means around their 10% and 90% points. Its count includes its share of the bonds, so a formally empty shell has one too.", "Energies are from the Fermi level, and states are counted down to −17 eV. A shell may have gaps between its marks, so its centre is a mean and needn't be a level. Weight in a distant band can pull a mark far out, and the centre too.", "Densities of states are of both spins, and are converged to about 5%, except beside narrow peaks and in dips. Those at the Fermi level are averaged over about 0.1 eV, so beside a steep edge they take in its tail.", "The rest of the states lies in shells that aren't named, such as most elements' outer s, or in no orbital, as between the atoms.", "These states are calculated without spin–orbit coupling, which would split Se 4p and Sn 5p."], "caution": "The crystal's structure or ground state is in some doubt; see the notes after the results.", "values": {"filled_shells": {"Sn 5s": {"electrons_per_atom": 1.9, "centre_eV": -6.4, "lower_mark_eV": -9.5, "upper_mark_eV": -1.3}, "Sn 5p": {"electrons_per_atom": 1.8, "centre_eV": null, "lower_mark_eV": null, "upper_mark_eV": -1.6}, "Ge 4s": {"electrons_per_atom": 1.9, "centre_eV": -7.62, "lower_mark_eV": -10.8, "upper_mark_eV": -1.8}, "Ge 4p": {"electrons_per_atom": 1.9, "centre_eV": null, "lower_mark_eV": null, "upper_mark_eV": -1.6}, "Se 4p": {"electrons_per_atom": 4.5, "centre_eV": -3.69, "lower_mark_eV": -7.2, "upper_mark_eV": -1.4}}, "states_at_the_fermi_level_per_eV_per_atom": 0.006, "mean_states_per_eV_per_atom_in_ranges_from_the_fermi_level": {"−1.5 to 0 eV": 0.31, "−0.3 to 0 eV": 0.02, "0 to 0.3 eV": 0.019, "0 to 1.5 eV": 0.36}, "shares_at_the_fermi_level_percent": {"Sn 5p": 32, "Se 4p": 28, "Sn 5s": 15, "Ge 4p": 10, "Ge 4s": 2, "the rest": 13}, "states_at_the_fermi_level_per_eV_per_atom_of_its_element": {"Sn 5s": 0.002, "Sn 5p": 0.005, "Ge 4s": 0.001, "Ge 4p": 0.005, "Se 4p": 0.003}}, "structure": {"cell": {"a": 7.235, "b": 8.455, "c": 7.254, "beta": 109.52}, "sites": [["Sn", "2e", 0, 0.1268, 0.25], ["Sn", "2e", 0, 0.6426, 0.25], ["Sn", "2f", 0.5, 0.3636, 0.25], ["Ge", "2f", 0.5, 0.8483, 0.25], ["Se", "4g", 0.2521, 0.1301, 0.9918], ["Se", "4g", 0.2641, 0.3582, 0.5134]], "relaxed_in": "r²SCAN+rVV10", "starting_structure": "a calculated one from the Alexandria database"}, "ground_state": {"method": "r²SCAN+rVV10", "program": "our DFT code", "energy_above_hull_meV_per_atom": 59, "magnetic_order": "none"}, "notes_on_the_results": {"notes": ["Part of Sn 5p lies far down, among the s bands, which pull its lower mark down to −13.3 eV, and can pull its centre too, which comes out at −4.79 eV, so neither is given as a value.", "Part of Ge 4p lies far down, among the s bands, which pull its lower mark down to −12.4 eV, and can pull its centre too, which comes out at −4.55 eV, so neither is given as a value.", "Within 1.5 eV of the Fermi level the density of states, per eV and atom and averaged over about 0.1 eV, is highest (0.65) at +1.40 eV. Within 1.5 eV of the Fermi level it is lowest (0.004) at +0.05 eV.", "The remaining notes are on the crystal's structure and ground state.", "Another structure of this formula, one from OQMD in space group Pm, lies 45 meV per atom below the crystal.", "The ground state's bands, in r²SCAN+rVV10, touch or overlap only slightly, and that functional can close a real gap."]}, "run_times": {"this_property": ["Our DFT code, r²SCAN+rVV10 single point with density of states (16 atoms, 5×5×5 k-mesh, 800-point k-mesh for the density of states): 96 s on 16 vCPUs (Intel Xeon)."]}}